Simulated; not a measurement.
{"formula": "Gd2CuO4", "space_group": "I4/mmm", "property": "relaxed structure and ground state", "method": {"name": "r²SCAN+D4", "program": "dft", "in_general": "The crystal is relaxed with density functional theory in a plane-wave PAW code, using r²SCAN+D4, with spin. That is r²SCAN, a meta-GGA functional, with the D4 correction for dispersion forces. DFT starts from a learned potential's guess (PET-MAD or PET-OMat) where that lies near the starting structure, and from the starting structure too where the guess goes far. A few collinear magnetic orders are tried wherever a moment survives, and the relaxation keeps the starting symmetry unless such an order lowers it. All this is at 0 K, for perfectly ordered crystals, without zero-point energy, spin–orbit coupling or a Hubbard U. D4 adds an attraction between pairs of atoms, whose strength goes by their elements, their numbers of neighbours and their estimated charges, and a term for triples. For many elements the pairs' strength can change abruptly with the number of neighbours, which put steps of up to 40 meV per atom in the energies of their measured crystals as we scaled the cells. Such steps turned up with Be, Na, Mg, K, Ca, Cr, Mn, Fe, Co, Ni, Rb, Sr, Tc, Ru, Pd, In, Sn, Cs, Ba, Eu, Re, Os, Tl and Pb, though seldom with some of them. Smaller ones, of up to about 7 meV per atom, also turned up with some of the other elements, most often Mo and W."}, "values": {"volume_Å3_per_atom": 12.65, "density_g_per_cm3": 8.29, "formation_energy_eV_per_atom": -2.924, "band_gap_eV": 0.31, "least_direct_gap_eV": 0.97, "magnetic_order": "antiferromagnetic", "net_spin_moment_μB_per_formula_unit": 0.0, "largest_atomic_spin_moment_μB": 6.84}, "structure": {"cell": {"a": 3.872, "c": 11.818}, "sites": [["Gd", "4e", 0, 0, 0.3501], ["Cu", "2a", 0, 0, 0], ["O", "4c", 0, 0.5, 0], ["O", "4d", 0, 0.5, 0.25]], "relaxed_in": "r²SCAN+D4", "starting_structure": "a calculated one from the Materials Project", "before_relaxation": {"space_group": "I4/mmm", "cell": {"a": 3.881, "c": 11.863}, "sites": [["Gd", "4e", 0, 0, 0.3501], ["Cu", "2a", 0, 0, 0], ["O", "4c", 0, 0.5, 0], ["O", "4d", 0, 0.5, 0.25]]}}, "notes_on_the_results": {"notes": ["Relaxed Gd₂CuO₄: space group I4/mmm, 7 atoms in the primitive cell, 12.65 Å³ per atom, 8.29 g/cm³", "Neighbours: Gd has 8 O (4 at 2.27 and 4 at 2.62 Å) [GdO₈ cube]. Cu has 4 O at 1.94 Å [CuO₄ square]. O1 has 2 Cu at 1.94 Å (180° apart) and 4 Gd at 2.62 Å. O2 has 4 Gd at 2.27 Å. The shortest Gd–Cu distance is 3.26 Å, Gd–Gd 3.54 Å and Cu–Cu 3.87 Å.", "Formation energy: −2.924 eV per atom, from ferromagnetic hcp Gd (space group P6_3/mmc), fcc Cu (space group Fm-3m) and O₂ molecules.", "Magnetism: antiferromagnetic, with no net moment. Spins are parallel out to 3.54 Å, and opposed in half of the Gd–Gd pairs at 3.62 Å and in all at 3.87 Å. The spins form alternating (110) layers, 2.7 Å apart. The pairs of Cu spins that O bridges at over 140° are Cu–O–Cu at 3.87 Å (180°), all opposed. The moments within atomic spheres, whose radii are about 0.4 of each atom's shortest bond and so grow with it, are Gd ±6.84, Cu ±0.48 μB.", "This is the lowest state found from nine collinear starts. On the structure relaxed from parallel spins, rougher runs with fewer k-points give the states these energies in meV per Gd, by the share of pairs that are opposed: this order (all of Cu–Cu at 3.87 Å, half at 6.52 Å, none of Gd–Gd at 3.55 Å, half at 3.62 Å and all of Cu–Gd at 4.14 Å), −30; all of Cu–Cu at 3.87 Å, half at 6.52 Å, none of Gd–Gd at 3.55 Å, half at 3.62 Å and none of Cu–Gd at 4.14 Å, −30; all of Gd–Gd at 3.55 Å and all at 3.62 Å (0.1 μB on Cu), −4.8; parallel (0.1 μB on Cu), 0. With each relaxed and with the full k-points, this state lies 27 meV per Gd below parallel spins. The list leaves out further states, from −4.3 up. In the list, the states at −4.8 and 0 are metals.", "Band gap (r²SCAN+D4): 0.31 eV, indirect. The least direct gap is 0.97 eV. That is in the zone of the magnetic cell, which is twice as large as the crystal's primitive cell and folds its bands."]}, "run_times": {"this_calculation": ["r²SCAN+D4 single point, 12 runs (spin-polarised): from 17 s (7 atoms, 100 k-points) to 92 s (7 atoms, 1,200 k-points) on 4 vCPUs (Intel Xeon), summing to 8.7 min.", "r²SCAN+D4 single point, 3 runs (14 atoms, spin-polarised): from 8 s (144 k-points, light settings) to 31 s (600 k-points) on 16 vCPUs (AMD EPYC), summing to 47 s.", "r²SCAN+D4 relaxation, 2 runs (spin-polarised): 18 s (7 atoms, 400 k-points, 5 steps) and 2.3 min (14 atoms, 600 k-points, 8 steps) on 16 vCPUs (AMD EPYC).", "r²SCAN+D4 single point with band energies, 2 runs (14 atoms, 600 k-points, spin-polarised): 32 s (bands at 133 k-points) and 36 s (bands at 21 k-points) on 16 vCPUs (AMD EPYC).", "Together these used 1.8 vCPU-hours."]}}